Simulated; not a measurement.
{"material": "amorphous Al₆₂Y₁₅Zr₁₃La₁₀ oxide", "nominal_atomic_percent": {"Al": 24.17, "La": 3.9, "O": 61.01, "Y": 5.85, "Zr": 5.07}, "how_its_cells_were_made": "The learned potential PET-MAD-S 1.6 cooled 6 melts of about 100 atoms (starting temperature 2900 to 3600 K) at 64 to 78 K/ps, with its pressure corrected to DFT's, to 45% of their starting temperature, and then to 300 K in a few ps. VASP, in r²SCAN+rVV10 without spin, then relaxed each glass's atoms and volume at 0 K. Springs kept the hot anions from pairing. So fast a quench leaves more disorder than a real glass has, and the composition may really crystallise or unmix.", "cell": "Number 3 of 6. One cell's values scatter about the glass's.", "atoms_in_the_cell": {"Al": 24, "La": 4, "O": 61, "Y": 6, "Zr": 5}, "structure": {"method": "A learned potential's quench, last relaxed in r²SCAN+rVV10 by our DFT code.", "cubic_cell_side_angstrom": 10.685, "positions_angstrom": {"Al": [[10.55, 7.46, 4.1], [5.65, 4.53, 3.75], [8.35, 6.63, 2.04], [3.35, 1.44, 5.3], [0.41, 7.46, 0.9], [10.04, 1.87, 3.97], [7.72, 5.81, 10.04], [6.12, 9.82, 5.59], [4.26, 7.67, 4.68], [5.78, 2.82, 6.57], [5.91, 1.73, 3.7], [4.22, 1.43, 8.36], [3.18, 3.95, 6.99], [3.79, 9.97, 3.35], [7.27, 6.99, 4.71], [0.51, 9.78, 9.66], [0.63, 10.36, 4.5], [1.73, 6.66, 6.13], [5.19, 9.15, 8.49], [2.56, 3.19, 9.8], [9.5, 1.23, 0.05], [2.39, 9.82, 7.21], [10.41, 4.82, 8.91], [1.41, 3.6, 4.25]], "La": [[4.93, 4.48, 0.51], [0.27, 1.91, 7.34], [2.14, 0.92, 1.52], [9.61, 7.89, 7.25]], "O": [[7.21, 5.4, 3.77], [5.98, 1.99, 8.49], [6.72, 0.6, 4.87], [4.13, 1.1, 3.75], [9.71, 2.61, 1.11], [4.55, 1.52, 6.56], [3.45, 4.67, 9.48], [0.4, 0.46, 0.04], [6.0, 3.31, 2.43], [8.29, 0.04, 0.56], [7.61, 7.3, 9.14], [7.15, 8.28, 1.62], [10.68, 8.86, 5.14], [9.35, 7.5, 0.75], [2.69, 2.55, 8.06], [2.1, 8.08, 7.16], [9.15, 1.67, 9.06], [9.59, 9.25, 9.21], [9.47, 5.09, 2.1], [4.31, 5.26, 2.92], [4.42, 9.41, 5.05], [1.07, 10.42, 8.17], [6.53, 4.88, 9.15], [2.72, 6.86, 4.7], [3.87, 1.8, 10.15], [6.31, 9.13, 7.18], [4.86, 4.3, 7.01], [7.14, 2.8, 0.14], [6.53, 0.78, 2.34], [0.17, 6.47, 8.6], [1.49, 4.88, 3.09], [2.03, 10.17, 3.37], [3.84, 10.3, 8.22], [5.63, 3.14, 4.81], [7.45, 3.3, 6.74], [8.53, 2.77, 3.67], [2.67, 3.12, 5.39], [4.07, 8.12, 2.96], [0.9, 2.39, 3.04], [4.56, 7.54, 8.78], [9.65, 3.98, 7.59], [2.42, 3.26, 0.95], [10.35, 0.88, 5.46], [4.17, 10.27, 1.54], [7.96, 6.45, 6.29], [7.14, 5.67, 1.03], [2.23, 5.37, 7.17], [5.51, 6.65, 5.29], [6.03, 9.6, 10.01], [9.03, 4.69, 9.98], [1.21, 5.92, 0.64], [10.65, 3.35, 5.15], [10.03, 0.2, 3.16], [1.34, 8.48, 10.49], [8.86, 7.32, 3.6], [3.71, 6.65, 0.7], [0.84, 7.58, 2.62], [0.81, 3.68, 9.72], [2.16, 0.25, 5.84], [0.1, 6.32, 5.47], [7.04, 8.72, 4.57]], "Y": [[2.46, 6.64, 9.26], [7.99, 10.07, 3.08], [5.92, 0.96, 0.32], [8.85, 4.45, 5.5], [5.01, 8.33, 0.96], [5.93, 6.25, 7.51]], "Zr": [[2.69, 6.41, 2.51], [0.53, 4.07, 1.31], [8.04, 3.61, 1.88], [7.79, 3.14, 8.77], [8.05, 8.88, 10.44]]}}, "density": {"method": "The volume that VASP's r²SCAN+rVV10 gave after the learned potential's quench.", "known_error": "It was 4% from the measured density (root mean square) in 45 oxide glasses and dense films.", "g_per_cm3": 4.31}, "thermal_conductivity": {"method": "Calculated by the harmonic theory of Allen and Feldman, in r²SCAN+rVV10 without spin, by our plane-wave PAW DFT code. That relaxed the cell's atoms again at its volume, to 0.003 eV/Å, and found its force constants by perturbation theory, at 500 eV and Γ. They were interpolated to 4×4×4 wavevectors, with the long-ranged forces of the Born charges. A mode's diffusivity sums its couplings to the others by the heat flux, and we gave that sum's delta function a Gaussian's standard deviation of 1.3 meV, which is four spacings of the lower half of the modes. The modes have Bose–Einstein statistics, and the structure is frozen at every temperature. Anharmonicity, the long free paths of sound waves, any electrons' heat and a film's interfaces are left out.", "known_error": "It usually reads low, and it failed its check on films. For about 55 bulk oxide glasses at room temperature, it gave a median 0.8 of the measured value, and 0.65 to 1.1 for eight in ten. About a quarter of those were measured as diffusivities, which we multiplied by our own heat capacities. For 19 oxide and nitride films the median was 0.8 too, but that range was 0.5 to 1.6, and it predicted the changes between one laboratory's films no better than assuming none. In–Zn and In–Ga–Zn oxides read 0.45 to 0.75, and no oxide of Hf or Zr could be checked. Other temperatures are nearly unchecked, and the cold values can be much lower still, as Si₃N₄'s was at 100 K.", "at_300_k_w_per_m_k": 1.01, "along_x_y_and_z_at_300_k_w_per_m_k": [0.998, 1.05, 0.997], "by_temperature_w_per_m_k": {"100 K": 0.452, "150 K": 0.661, "200 K": 0.817, "250 K": 0.931, "300 K": 1.01, "400 K": 1.12, "500 K": 1.18, "600 K": 1.22}}, "dielectric_response": {"method": "Perturbation theory in r²SCAN+rVV10 by our DFT code, on a shifted 2×2×2 mesh, with the ions' part from the harmonic modes at Γ. One soft mode can dominate that part in a cell.", "known_error": "These weren't themselves checked against measurements. In 356 oxide cells both constants were a median 2% above those of a method in VASP, whose static constant erred by about 25% against measured oxides. That one was 1.6 to 1.8 times too high for five of nine films with much La or Zr, and only 0.4 to 0.6 of the four highest measured constants, those of Nb₂O₅, SrTa₂O₆, LaLuO₃ and a bismuth borate.", "electronic_dielectric_constant": 3.42, "static_dielectric_constant": 13.7, "mean_born_charges_e": {"Al": 2.78, "La": 4.02, "O": -2.1, "Y": 3.69, "Zr": 4.67}}, "run_times": ["r²SCAN+rVV10 relaxation, perturbation theory with a field and Allen–Feldman sums in our DFT code (100 atoms): 452 s on 16 vCPUs (AMD EPYC)."]}